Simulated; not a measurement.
{"material": "amorphous SiO₂/largely crystalline HfO₂ with an oxide layer of 75% Ba and 25% B", "family": "dipole layers between amorphous silica and largely crystalline hafnia", "design": {"dopant": "B", "codopant": "Ba", "share": 75}, "added_cations_1e14_per_cm2": {"B": 1.81, "Ba": 5.44}, "method": "Learned potentials made this structure. NEP89 quenched the two films, and PET-MAD relaxed them, and then, with every mass set to 25 u, melted the middle of the stack at 5000 K, held it at 3200 K for 4.5 ps, cooled it to 1400 K in 9 ps and then to 100 K, and relaxed it. r²SCAN at 500 eV (PAW, Γ point, dipole correction) then relaxed it for up to 12 steps, towards 0.12 eV/Å. Atoms tagged 0 stayed where the potentials put them, and those tagged 2 moved as one body. The undoped stacks' and crystalline oxides' values were calculated beforehand in the DFT code, with the same PAW files. A threshold shift is the vacuum step of a blank, which is the same stack with a layer of HfO₂, less this stack's.", "check_against_measurements": "This method missed its check: for six elements, differences between mean shifts were 0.32 V off, where 0.25 was allowed and predicting no change gives 0.44. That supports a large change's direction, and not its size. The other quantities are unchecked. No measured shift was compared for B. No measured shift was compared for Ba.", "limits": "There is no silicon channel, gate metal or fixed charge, and the layer was put at the interface by hand. The potentials have no explicit long-range electrostatics. PET-MAD's energies favour large dipoles more than r²SCAN's do, so it probably exaggerates differences between layers. The slab's free faces can set its gap. The melt's height is fixed by an assumed volume for each oxide, which the added thickness mostly repeats.", "note": "This is one small glass. Its step scatters from glass to glass by 0.6 to 1.2 V, depending on the layer, so only the mean of many is a prediction. A state's shares are as the DFT code divides it among the atoms, and another division would give other shares.", "zero_of_the_shifts": "The blank only adds HfO₂ to HfO₂, which should shift nothing, yet its vacuum step lies 0.26 ± 0.05 V from that of the stack with no layer, for an unknown cause. So the zero of these shifts is unsure by about that much, and those from the blank were mostly more negative than the measured ones.", "threshold_shift_of_all_cells_V": {"mean": -1.201, "standard_error": 0.093, "cells": 127, "mean_from_the_stack_with_no_layer": -0.94}, "r2SCAN": {"vacuum_step_hafnia_less_silica_eV": -0.372, "slab_gap_eV": 4.287, "highest_filled_state_shares": {"O": 0.95, "Si": 0.02, "Hf": 0.0, "Ba": 0.02, "B": 0.0}, "lowest_empty_state_shares": {"O": 0.7, "Si": 0.21, "Hf": 0.01, "Ba": 0.08, "B": 0.0}, "threshold_shift_V": -0.923, "largest_force_left_eV_per_angstrom": 0.463, "dopants": {"B": {"effective_coordination_number": 2.39, "oxygen_bond_angstrom": 1.319, "share_of_its_oxygens_on_Si": 0.0, "share_of_its_oxygens_on_Hf": 0.6}, "Ba": {"effective_coordination_number": 5.52, "oxygen_bond_angstrom": 2.711, "share_of_its_oxygens_on_Si": 0.64, "share_of_its_oxygens_on_Hf": 0.39}}, "Si_O_Si_bridges": 43, "oxygens_on_one_Si": 11, "O_O_bonds": 0}, "structure_from_the_learned_potentials": {"cell_angstrom": [10.5, 10.5, 29.0], "elements": "O O Si O O O O Si O O O Si O O O Si O Si Si O O O O O O O Si O Si Si O O O Si O O Si O Si O Si O O O O Si O O Si O Si O O O O Si O O Si O O Si Si O O Si Si O Si Si O O O O Hf O O O O O O O O O Hf Hf O Hf Hf O O Hf O Hf O O O Hf O Hf Hf O O O O O O Hf Hf O O O Hf Hf O O Hf O Hf O O Hf O O O Hf O O O O Hf Hf O Hf O O O Hf O O O O Hf Hf Ba B Ba O O O Ba O O B Ba O Ba Ba O O O", "tags": "10001001100001100100101100100110101011111001100111110011100001001111001122121112221222121112211211212121222122111212121122221221111222112111212111111111111111111", "positions_angstrom": [[6.216, 9.115, 9.744], [10.329, 9.98, 5.296], [3.38, 1.358, 5.999], [6.757, 5.049, 8.193], [3.187, 1.936, 10.2], [6.169, 8.656, 5.496], [4.841, 9.188, 7.678], [1.324, 6.881, 16.302], [10.288, 3.245, 16.349], [3.032, 5.545, 5.071], [8.821, 7.913, 5.372], [7.364, 7.682, 6.04], [7.902, 3.769, 6.224], [8.075, 7.33, 10.224], [4.087, 0.408, 13.163], [0.332, 0.782, 6.115], [10.494, 8.426, 7.404], [4.243, 2.065, 8.973], [10.331, 9.633, 8.494], [9.469, 2.91, 8.22], [9.686, 3.692, 10.755], [4.723, 3.605, 8.82], [3.882, 6.331, 12.97], [5.435, 0.966, 9.157], [10.488, 4.592, 6.516], [1.016, 7.548, 5.106], [10.496, 3.142, 9.478], [3.54, 8.05, 5.734], [9.413, 3.357, 6.66], [4.735, 6.577, 11.503], [0.909, 9.711, 9.717], [0.295, 0.471, 7.718], [0.818, 1.805, 9.862], [10.304, 8.426, 5.774], [1.305, 9.576, 18.303], [1.853, 0.997, 5.679], [3.47, 7.637, 13.982], [5.254, 5.196, 10.753], [2.613, 10.259, 13.112], [0.863, 5.416, 15.794], [2.022, 0.589, 10.198], [9.912, 2.078, 5.792], [6.963, 6.157, 5.736], [7.09, 3.524, 10.33], [0.911, 4.496, 9.006], [3.625, 4.202, 5.837], [1.872, 6.428, 7.237], [10.432, 7.721, 16.469], [7.594, 8.454, 9.144], [3.362, 10.016, 9.732], [5.994, 4.391, 9.515], [2.601, 8.595, 12.925], [3.558, 1.579, 7.606], [3.666, 2.724, 5.148], [1.795, 0.165, 14.425], [4.893, 9.908, 9.134], [2.416, 7.311, 15.196], [4.324, 0.111, 5.532], [2.386, 6.914, 5.753], [5.187, 4.408, 6.205], [7.48, 7.823, 7.639], [7.744, 6.964, 11.817], [4.714, 9.126, 6.077], [2.556, 3.998, 7.061], [3.762, 7.296, 10.503], [8.222, 3.789, 11.522], [1.228, 3.782, 15.705], [1.797, 0.383, 11.817], [6.7, 4.818, 6.582], [1.29, 4.928, 7.472], [6.121, 7.281, 12.001], [8.812, 9.558, 9.061], [6.467, 5.669, 23.864], [1.217, 8.423, 22.104], [2.97, 3.271, 18.485], [1.208, 5.695, 21.913], [10.144, 7.073, 19.642], [5.296, 2.429, 14.701], [9.974, 1.812, 20.048], [4.721, 8.425, 22.092], [4.719, 0.45, 21.907], [6.467, 0.419, 23.86], [2.624, 3.36, 16.441], [2.964, 5.67, 23.858], [9.97, 9.543, 22.402], [8.215, 1.706, 23.497], [2.978, 4.526, 20.246], [8.216, 6.954, 23.494], [1.209, 0.623, 19.768], [2.995, 1.799, 19.975], [1.348, 3.375, 14.153], [4.717, 1.707, 23.491], [4.716, 3.173, 22.102], [4.716, 0.753, 19.777], [8.292, 4.71, 18.215], [9.967, 8.107, 23.929], [4.714, 4.539, 18.349], [8.249, 0.754, 19.758], [6.465, 8.11, 23.916], [4.752, 5.908, 19.803], [4.716, 6.96, 23.486], [8.364, 0.181, 15.538], [6.464, 2.86, 23.926], [6.528, 4.539, 20.216], [1.213, 3.17, 22.101], [9.964, 5.666, 23.864], [8.223, 8.42, 22.104], [9.938, 8.585, 18.319], [9.962, 4.289, 22.394], [9.963, 2.858, 23.922], [6.493, 7.034, 20.016], [8.188, 2.176, 18.262], [8.265, 5.994, 19.746], [2.963, 4.291, 22.394], [1.215, 1.935, 18.256], [2.97, 8.109, 23.915], [3.03, 8.47, 18.764], [9.97, 0.417, 23.873], [10.016, 3.202, 18.489], [9.893, 9.775, 20.139], [2.964, 2.859, 23.921], [2.97, 9.542, 22.39], [8.222, 0.444, 21.916], [4.718, 5.694, 21.909], [8.124, 7.485, 18.147], [1.215, 1.706, 23.493], [2.971, 0.418, 23.858], [4.715, 7.339, 18.259], [4.518, 9.836, 18.314], [6.547, 9.799, 20.08], [6.471, 3.324, 18.558], [6.467, 4.291, 22.396], [8.213, 3.166, 22.102], [1.214, 6.956, 23.493], [9.952, 4.572, 20.247], [1.2, 4.46, 18.398], [8.214, 5.694, 21.912], [1.278, 5.821, 19.813], [4.776, 2.053, 18.103], [2.938, 9.801, 20.313], [1.212, 0.448, 21.912], [8.472, 7.856, 12.898], [6.473, 9.542, 22.391], [6.336, 8.514, 18.496], [10.016, 1.485, 14.063], [5.971, 3.114, 15.498], [6.589, 9.632, 13.65], [8.548, 10.098, 17.931], [6.648, 3.787, 16.327], [4.673, 8.419, 14.625], [3.829, 0.486, 15.975], [8.063, 5.37, 11.998], [6.647, 9.492, 16.68], [7.854, 10.148, 16.628], [3.478, 2.965, 12.782], [1.918, 6.946, 17.826], [1.43, 7.384, 10.775], [8.669, 5.662, 15.763], [6.452, 1.841, 20.028], [2.959, 7.062, 20.167], [8.18, 2.811, 12.757]]}, "structure_after_r2SCAN": {"cell_angstrom": [10.5, 10.5, 29.0], "elements": "O O Si O O O O Si O O O Si O O O Si O Si Si O O O O O O O Si O Si Si O O O Si O O Si O Si O Si O O O O Si O O Si O Si O O O O Si O O Si O O Si Si O O Si Si O Si Si O O O O Hf O O O O O O O O O Hf Hf O Hf Hf O O Hf O Hf O O O Hf O Hf Hf O O O O O O Hf Hf O O O Hf Hf O O Hf O Hf O O Hf O O O Hf O O O O Hf Hf O Hf O O O Hf O O O O Hf Hf Ba B Ba O O O Ba O O B Ba O Ba Ba O O O", "tags": "10001001100001100100101100100110101011111001100111110011100001001111001122121112221222121112211211212121222122111212121122221221111222112111212111111111111111111", "positions_angstrom": [[6.313, 9.154, 9.74], [10.329, 9.98, 5.296], [3.38, 1.358, 5.999], [6.757, 5.049, 8.193], [3.246, 1.901, 10.205], [6.169, 8.656, 5.496], [4.841, 9.188, 7.678], [1.844, 6.711, 15.834], [11.03, 2.994, 15.786], [3.032, 5.545, 5.071], [8.821, 7.913, 5.372], [7.364, 7.682, 6.04], [7.902, 3.769, 6.224], [8.304, 7.381, 10.13], [4.154, 0.511, 12.867], [0.332, 0.782, 6.115], [10.494, 8.426, 7.404], [4.264, 2.047, 8.965], [10.331, 9.633, 8.494], [9.469, 2.91, 8.22], [9.747, 3.437, 10.78], [4.723, 3.605, 8.82], [4.124, 6.435, 12.623], [5.442, 0.936, 9.144], [10.488, 4.592, 6.516], [1.016, 7.548, 5.106], [10.549, 3.091, 9.436], [3.54, 8.05, 5.734], [9.413, 3.357, 6.66], [5.07, 6.629, 11.268], [0.931, 9.69, 9.676], [0.295, 0.471, 7.718], [0.923, 1.783, 9.71], [10.304, 8.426, 5.774], [2.055, 9.366, 17.711], [1.853, 0.997, 5.679], [3.834, 7.756, 13.609], [5.44, 5.129, 10.729], [2.722, 10.296, 12.912], [1.426, 5.273, 15.255], [2.064, 0.596, 10.152], [9.912, 2.078, 5.792], [6.963, 6.157, 5.736], [7.137, 3.354, 10.204], [0.91, 4.49, 9.001], [3.625, 4.202, 5.837], [1.872, 6.428, 7.237], [10.983, 7.572, 15.94], [7.662, 8.483, 9.116], [3.373, 9.962, 9.727], [6.058, 4.309, 9.466], [2.857, 8.654, 12.61], [3.558, 1.579, 7.606], [3.666, 2.724, 5.148], [1.956, 0.02, 14.284], [4.928, 9.858, 9.151], [2.963, 7.304, 14.877], [4.324, 0.111, 5.532], [2.386, 6.914, 5.753], [5.187, 4.408, 6.205], [7.48, 7.823, 7.639], [8.026, 6.873, 11.689], [4.714, 9.126, 6.077], [2.556, 3.998, 7.061], [4.316, 7.402, 10.125], [8.244, 3.657, 11.412], [1.877, 3.664, 15.122], [1.734, 0.366, 11.728], [6.7, 4.818, 6.582], [1.29, 4.928, 7.472], [6.438, 7.265, 11.866], [8.801, 9.652, 8.999], [7.243, 5.426, 23.243], [1.993, 8.18, 21.482], [3.741, 3.081, 17.88], [1.985, 5.453, 21.291], [10.868, 6.843, 19.138], [6.092, 1.719, 14.38], [10.77, 1.577, 19.39], [5.497, 8.182, 21.47], [5.496, 0.207, 21.285], [7.244, 0.176, 23.238], [3.338, 3.265, 15.765], [3.741, 5.428, 23.236], [10.746, 9.3, 21.78], [8.991, 1.463, 22.875], [3.751, 4.3, 19.612], [8.992, 6.712, 22.872], [2.0, 0.418, 19.145], [3.764, 1.588, 19.373], [1.933, 3.315, 13.556], [5.493, 1.465, 22.869], [5.492, 2.931, 21.48], [5.489, 0.524, 19.162], [9.034, 4.478, 17.588], [10.743, 7.865, 23.307], [5.487, 4.333, 17.697], [9.003, 0.541, 19.155], [7.241, 7.868, 23.294], [5.502, 5.669, 19.182], [5.493, 6.717, 22.864], [8.879, 0.127, 15.068], [7.241, 2.617, 23.304], [7.288, 4.302, 19.588], [1.989, 2.928, 21.479], [10.74, 5.423, 23.243], [8.999, 8.177, 21.482], [10.652, 8.364, 17.834], [10.738, 4.047, 21.772], [10.74, 2.615, 23.3], [7.214, 6.804, 19.419], [8.958, 1.938, 17.659], [9.006, 5.73, 19.148], [3.74, 4.048, 21.772], [2.052, 1.699, 17.599], [3.746, 7.867, 23.293], [3.784, 8.234, 18.152], [10.746, 0.175, 23.251], [10.758, 2.989, 17.861], [10.65, 9.562, 19.555], [3.74, 2.616, 23.299], [3.746, 9.3, 21.768], [8.998, 0.201, 21.294], [5.494, 5.452, 21.287], [8.881, 7.217, 17.636], [1.991, 1.464, 22.871], [3.747, 0.176, 23.236], [5.444, 7.089, 17.634], [5.321, 9.598, 17.694], [7.31, 9.575, 19.491], [7.236, 3.087, 17.91], [7.243, 4.049, 21.774], [8.989, 2.924, 21.48], [1.99, 6.714, 22.871], [10.706, 4.328, 19.622], [1.961, 4.233, 17.792], [8.99, 5.452, 21.29], [2.011, 5.602, 19.206], [5.511, 1.839, 17.515], [3.73, 9.571, 19.682], [1.988, 0.205, 21.29], [8.829, 7.565, 12.859], [7.25, 9.3, 21.769], [7.077, 8.263, 17.926], [10.409, 1.555, 13.594], [6.843, 2.54, 14.957], [7.003, 9.756, 13.316], [9.194, 9.824, 17.374], [7.435, 3.398, 15.686], [5.044, 8.575, 14.178], [4.056, 0.4, 15.638], [8.188, 5.259, 11.742], [7.536, 8.86, 15.971], [8.541, 9.814, 16.05], [4.256, 3.007, 12.668], [2.461, 6.752, 17.348], [1.937, 7.449, 10.423], [9.047, 5.889, 15.182], [7.217, 1.618, 19.404], [3.718, 6.836, 19.553], [8.068, 2.764, 12.695]]}, "run_times": ["melt and quench of 2 cells with the learned potential PET-MAD, 64 runs (161 atoms): 2,412 to 5,776 s each on 4 vCPUs (AMD EPYC, Intel Xeon).", "r²SCAN relaxation, 127 runs (161 atoms): 145 to 1,361 s each on 16 vCPUs (AMD EPYC, Intel Xeon).", "HSE06 single point, 4 runs (161 atoms): 415 to 1,049 s each on 16 vCPUs (AMD EPYC, Intel Xeon)."]}